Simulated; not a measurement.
{"formula": "FeAl2SnO6", "space_group": "P1", "property": "effective masses", "method": {"name": "r²SCAN+U without spin–orbit coupling or phonons, as the bare bands' conductivity masses, averaged over each edge's carriers at 300 K", "program": "The DFT code and BoltzTraP2 26.3.1"}, "notes": ["A carrier's mass is the harmonic mean over directions.", "The distance to the next band is the least at one k-point, among the states within 0.1 eV of the edge.", "The moments are held in their order, which a real crystal may have lost at 300 K. Another order, even of nearly the same energy, can halve or double a heavy mass.", "Values are capped at 50 mₑ. A heavier mass is only rough, and the interpolation's noise can make it far too light.", "These masses can depend strongly on the U, and with the same U two codes differed by a quarter in one of our tests. Real carriers in such a crystal may hop as small polarons, which are left out.", "The remaining notes are on the crystal's structure and ground state.", "In our tests on oxides, the gap in r²SCAN with a U missed measured ones by 0.5 eV on average, and was about as often too wide as too narrow.", "r²SCAN+U can choose the wrong magnetic order, or give one to a crystal that really has none."], "caution": "Some of these results are doubtful; see the notes after them.", "structure": {"cell": {"a": 5.034, "b": 5.062, "c": 5.322, "alpha": 117.78, "beta": 90.49, "gamma": 119.8}, "sites": [["Fe", "1a", 0, 0, 0], ["Al", "1a", 0.2206, 0.4342, 0.6487], ["Al", "1a", 0.7217, 0.4351, 0.1446], ["Sn", "1a", 0.5108, 0.0137, 0.5177], ["O", "1a", 0.0894, 0.529, 0.3589], ["O", "1a", 0.3554, 0.2827, 0.8505], ["O", "1a", 0.4416, 0.2719, 0.3512], ["O", "1a", 0.578, 0.9151, 0.8521], ["O", "1a", 0.8375, 0.9157, 0.3586], ["O", "1a", 0.9405, 0.5031, 0.8501]], "relaxed_in": "r²SCAN+U (U = 2.5 eV on Fe)", "starting_structure": "a calculated one from the Alexandria database"}, "values": {"electron_mass_mₑ": 0.4, "electron_masses_by_direction_mₑ": {"at 14° from the normal to the ab plane": 0.43, "across that direction": 0.38}, "electron_density_of_states_mass_mₑ": 0.39, "effective_density_of_conduction_states_at_300_K_per_cm3": 6.1e+18, "distance_to_the_next_conduction_band_of_its_spin_eV": 1.42, "hole_mass_mₑ": 41, "hole_masses_by_direction_mₑ": {"at 19° from the normal to the bc plane": 25, "at 3° from b": 32, "at 3° from the normal to the ab plane": "over 50"}, "hole_density_of_states_mass_mₑ": 23, "effective_density_of_valence_states_at_300_K_per_cm3": 2.8e+21, "distance_to_the_next_valence_band_of_its_spin_eV": 1.2}, "ground_state": {"method": "r²SCAN+U", "program": "dft", "energy_above_hull_meV_per_atom": 80, "magnetic_order": "antiferromagnetic"}, "notes_on_the_results": {"notes": ["Holes: 25.0 mₑ at 19° from the normal to the bc plane, 32.0 at 3° from b and 350 at 3° from the normal to the ab plane, with a harmonic mean of 40.6. Their density-of-states mass, with all bands and valleys, is 23.2 mₑ. At the edge's own wavevector, the next band of its spin lies 1.32 eV lower. Among the states within 0.1 eV of the edge, that vertical distance falls to about 1.20 eV.", "The magnetic cell is twice as large as the crystal's primitive cell. That folds the bands, so the next band can be the same one, brought from another wavevector."], "on_the_method": {"known_error": "We have no test on magnets or on bands as narrow as its holes', whose masses depend strongly on the functional and the U, and whose real carriers often hop as small polarons."}}, "run_times": {"this_property": ["r²SCAN+U single point with band energies, 6 runs (20 atoms, 240 k-points, spin-polarised): from 31 s (bands at 1 k-point) to 86 s (bands at 320 k-points) on 16 vCPUs (AMD EPYC), summing to 5.8 min.", "BoltzTraP2, band interpolation and Boltzmann transport (20 atoms, 4 bands, 431 irreducible k-points): 5 s on 4 vCPUs (AMD EPYC).", "Together these used 92 vCPU-minutes."]}}